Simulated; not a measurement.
{"what": "The passage of one Pt atom through monolayer 1H-WSe₂ with one Se vacancy in the upper face.", "series": ["Metals through monolayer 1H-WSe₂ with one Se vacancy in the upper face (the metal changes)", "Pt through openings in monolayer 1H-WSe₂ (the opening changes)", "Pt through sheets with one chalcogen vacancy in the upper face (the sheet changes)"], "method": "Plane-wave PAW DFT in our DFT code, with a smooth cutoff about 570 eV, Gaussian smearing of 0.01 eV, a dipole correction and a search for lower electronic states at each minimum and top. Structures, and every value that names no other method, are from r²SCAN+rVV10 on Γ alone, at its own lattice constant. The values of HSE06+rVV10, rev-vdW-DF2, RPBE are single points at those structures, and not their own minima or saddles. HSE06's rVV10 has our DFT code's own fitted damping. RPBE has no dispersion. Each value under energies includes the change that r²SCAN+rVV10 gave on a Γ-centred 3×3 k-mesh. The periodic cell is neutral, with one guest, and the sheet free-standing, with no substrate, metal film or field. Energies are static, with no zero-point or thermal terms, and with collinear spin and no spin–orbit coupling.", "search": "The learned potential PET-MAD-S 1.6 proposed the structures: it dropped the atom on up to ten spots of each face (or of one, where they're alike) and put it at 16 random places in the sheet, all within 2.5 Å of the defect's middle, and relaxed 14 ways through, of which 2 had their minima relaxed in DFT. The minima and tops given here were then relaxed in r²SCAN+rVV10, with every atom free and the cell fixed, the tops by a climbing elastic band. The atom was also dropped into the widest channel in r²SCAN+rVV10 itself. The path is the lowest over all those hops, which may be joined through copies by symmetry. Hops that looked far lower than the highest weren't climbed. No path was tried on which the atom stays behind in place of one of the sheet's, so a lower route may exist.", "lab_check": "The barriers are unchecked, as we found no measured one for a metal's passage through a known opening. Against related measurements, mostly on supported sheets or bulk crystals, r²SCAN+rVV10 missed two of our marks. Taking a top under the free atom's energy plus 0.3 eV as passable, it gave 4 of 5 reported outcomes (3 of them inferred with DFT's help), but not the only one that was blocked, Au at bilayer silica. For K on graphene it gave a binding 46% (0.46 eV) stronger, and a height just over 7% lower, than those on graphite, against marks of 25% and 7%. It met our marks on 6 bond lengths in graphene's holes (1.2% off on average; 4 are EXAFS fits of N-doped carbon powders) and on adatoms' sites and magnetism (5 of 6 right, but not Co's site).", "known_errors": "The search can miss a lower path or minimum. A second one, with other random starts and twice the effort, moved 5 of 58 random cases' barriers by over 0.1 eV: one down by 0.4 eV (53%), and four up by 8 to 14%. Another learned potential led DFT to a barrier over 0.1 eV lower in 2 of 27 (by 4 to 5%), and to such a deeper minimum in 1 of 28 (by 7% of its binding). Cells about twice as large moved 10 barriers by 0.05 eV on average (1.5% of their mean, but 45% of the smallest), and their binding energies by up to 7%, though the cases that depend most on the k-mesh weren't among them. In 4 cases VASP, on the same structures, differed by up to 0.02 eV in the barrier (at most 8%) and up to 0.13 eV in the binding energy (29% of that one).", "definitions": "A minimum counts if the guest has pulled none of the sheet's atoms from its place and lies within 3.3 Å of the defect's axis, or else only where no other was found. A landing is the lowest such one that an atom dropped from that side relaxed into, which can lie within the sheet, or at which the proposed paths stopped at over 2.2 Å from the middle on that side, if the way from there has the same top. A barrier is the path's top over that landing, so it leaves out the energy to get away again afterwards. The binding energy is the free atom's and the empty sheet's, less that of the deepest minimum that counts, which needn't lie on the path. A height is over the sheet's middle plane, as that lies about the atom. The solid metal is fcc Pt.", "empty_sheet": {"cell": "W27Se53", "unstrained_lattice_constant_A": 3.299, "faces_are_alike": false, "widest_straight_channel_radius_to_the_nuclei_A": 1.81, "cell_moment_muB": {"r²SCAN+rVV10": 0.0, "HSE06+rVV10": 0.0, "rev-vdW-DF2": 0.0, "RPBE": 0.0}, "highest_filled_and_lowest_empty_level_from_the_upper_vacuum_eV": {"r²SCAN+rVV10": [-5.37, -4.03], "HSE06+rVV10": [-5.6, -3.85]}, "about": "This is the lowest form that was found from starts near the plain cut. One whose atoms have hopped to other sites could be lower.", "largest_move_as_the_opening_relaxed_A": 0.21}, "free_atom_moment_muB": {"r²SCAN+rVV10": 2.0, "HSE06+rVV10": 2.0, "rev-vdW-DF2": 2.0, "RPBE": 2.0}, "energies": {"barrier_from_above_eV": {"r²SCAN+rVV10": 5.01, "HSE06+rVV10": 5.11, "rev-vdW-DF2": 4.97, "RPBE": 5.24}, "barrier_from_below_eV": {"r²SCAN+rVV10": 1.56, "HSE06+rVV10": 1.68, "rev-vdW-DF2": 1.66, "RPBE": 2.18}, "binding_energy_eV": {"r²SCAN+rVV10": 6.1, "HSE06+rVV10": 5.95, "rev-vdW-DF2": 5.93, "RPBE": 4.77}, "top_over_the_free_atom_eV": {"r²SCAN+rVV10": -1.09, "HSE06+rVV10": -0.84, "rev-vdW-DF2": -0.96, "RPBE": 0.47}, "deepest_minimum_over_the_solid_metal_eV": {"r²SCAN+rVV10": 0.01}, "top_over_the_solid_metal_eV": {"r²SCAN+rVV10": 5.02}, "deepest_minimum_over_an_adatom_on_the_perfect_sheet_eV": {"r²SCAN+rVV10": -3.41, "HSE06+rVV10": -3.37, "rev-vdW-DF2": -3.27, "RPBE": -3.03}, "top_over_an_adatom_on_the_perfect_sheet_eV": {"r²SCAN+rVV10": 1.6, "HSE06+rVV10": 1.74, "rev-vdW-DF2": 1.7, "RPBE": 2.2}}, "agreement": {"barrier_from_above": "The 4 functionals span 0.27 eV (5% of r²SCAN+rVV10's value), and agree on the sign.", "binding_energy": "The 4 functionals span 1.33 eV (22% of r²SCAN+rVV10's value), and agree on the sign.", "top_over_the_free_atom": "The 4 functionals span 1.56 eV (143% of r²SCAN+rVV10's value), and differ in sign."}, "rates": {"about": "log₁₀ of the passages a second of an atom at the upper landing, by Arrhenius's law with an assumed, and not calculated, attempt frequency of 10¹³ per second. It leaves out getting away on the far side, and the atom's leaving by easier ways.", "at_100_C": {"r²SCAN+rVV10": -54.7, "HSE06+rVV10": -56.0, "rev-vdW-DF2": -54.1, "RPBE": -57.8, "spread_in_decades": 3.6}, "at_400_C": {"r²SCAN+rVV10": -24.5, "HSE06+rVV10": -25.3, "rev-vdW-DF2": -24.2, "RPBE": -26.2, "spread_in_decades": 2.0}}, "landing_from_above": {"height_A": 1.74, "nearest_neighbours_A": {"W": [2.6, 2.6, 2.6]}, "guest_hirshfeld_moment_muB": 0.0, "guest_bader_charge_e": -0.56, "largest_move_of_a_sheet_atom_A": 0.19, "cell_moment_muB": {"r²SCAN+rVV10": 0.0, "HSE06+rVV10": 0.0, "rev-vdW-DF2": 0.0, "RPBE": 0.0}, "highest_filled_and_lowest_empty_level_from_the_upper_vacuum_eV": {"r²SCAN+rVV10": [-5.26, -3.81], "HSE06+rVV10": [-5.49, -3.66]}}, "landing_from_below": {"height_A": -2.78, "nearest_neighbours_A": {"Se": [2.38, 2.38, 2.42], "W": [2.73]}, "guest_hirshfeld_moment_muB": 0.0, "guest_bader_charge_e": -0.16, "largest_move_of_a_sheet_atom_A": 0.27, "cell_moment_muB": {"r²SCAN+rVV10": 0.0, "HSE06+rVV10": 0.0, "rev-vdW-DF2": 0.0, "RPBE": 0.0}, "highest_filled_and_lowest_empty_level_from_the_upper_vacuum_eV": {"r²SCAN+rVV10": [-5.33, -4.05], "HSE06+rVV10": [-5.57, -3.86]}}, "top_of_the_path": {"height_A": 0.29, "nearest_neighbours_A": {"W": [2.35, 2.53, 2.66], "Se": [2.42, 2.47]}, "guest_hirshfeld_moment_muB": 0.0, "guest_bader_charge_e": -0.51, "sheet_bonds_opened": ["Se–W from 2.54 to 4.02 Å", "Se–W from 2.52 to 3.80 Å"], "sheet_bonds_made": ["Se–W from 4.02 to 2.60 Å", "Se–W from 4.07 to 2.91 Å"], "largest_move_of_a_sheet_atom_A": 1.4, "cell_moment_muB": {"r²SCAN+rVV10": 0.0, "HSE06+rVV10": 0.0, "rev-vdW-DF2": 0.0, "RPBE": 0.0}, "highest_filled_and_lowest_empty_level_from_the_upper_vacuum_eV": {"r²SCAN+rVV10": [-4.81, -4.47], "HSE06+rVV10": [-5.0, -4.35]}, "energy_of_bending_the_sheet_alone_eV": 5.35}, "path": {"about": "From above to below, in r²SCAN+rVV10, without the finer mesh. Energies count from the landing from above, and the images' include the smearing's entropy.", "steps": [{"minimum_eV": 0.0, "height_A": 1.74, "nearest_neighbours_A": {"W": [2.6, 2.6, 2.6]}}, {"hop": "climbed", "top_eV": 4.97, "images_height_A": [1.74, 1.53, 1.35, 0.99, 0.29, -0.18, -0.51, -0.92, -1.21], "images_eV": [0.0, 1.25, 3.01, 3.98, 4.97, 4.6, 4.42, 4.7, 4.14], "images_cell_moment_muB": [0, 0, 0, 0, 0, 0, 0, 0, 0], "its_dips_relaxed": [{"minimum_eV": 4.42, "height_A": -0.51, "nearest_neighbours_A": {"Se": [2.45, 2.47, 2.49, 2.66], "W": [2.47, 2.57, 2.6]}}]}, {"minimum_eV": 4.14, "height_A": -1.21, "nearest_neighbours_A": {"W": [2.33, 2.59, 2.66], "Se": [2.35, 2.41, 2.54]}}, {"hop": "climbed", "top_eV": 4.35, "images_height_A": [-1.21, -2.03, -2.34, -2.61, -2.78], "images_eV": [4.14, 4.35, 4.03, 3.67, 3.44], "images_cell_moment_muB": [0, 0, 0, 0, 0]}, {"minimum_eV": 3.44, "height_A": -2.78, "nearest_neighbours_A": {"Se": [2.38, 2.38, 2.42], "W": [2.73]}}], "crosses_this_far_from_the_axis_A": 1.9, "higher_paths_tops_eV": [5.63]}, "structures": {"about": "Cartesian positions in Å, from r²SCAN+rVV10, of the guest and of 24 of the sheet's atoms about its way.", "cell": [[14.846, 8.572, 0.0], [-14.846, 8.572, 0.0], [0.0, 0.0, 17.0]], "empty": ["W 3.27 -1.89 -0.04", "W 1.53 0.88 -0.10", "Se 3.18 0.00 1.62", "Se 3.28 0.02 -1.70", "W -1.53 0.88 -0.10", "Se 0.00 0.00 -1.87", "Se -1.59 2.75 1.62", "Se -1.66 2.83 -1.70", "W 0.00 3.77 -0.04", "Se 1.59 2.75 1.62", "Se 1.66 2.83 -1.70", "W -1.63 -4.74 0.00", "W -3.27 -1.89 -0.04", "Se -1.59 -2.75 1.62", "Se -1.62 -2.85 -1.70", "W 1.63 -4.74 0.00", "W 0.00 -1.77 -0.10", "Se 1.59 -2.75 1.62", "Se 1.62 -2.85 -1.70", "Se -4.90 -2.83 1.66", "Se -4.95 -2.86 -1.66", "W -4.92 0.96 0.00", "Se -3.18 0.00 1.62", "Se -3.28 0.02 -1.70"], "landing_from_above": ["Pt 0.00 0.00 1.72", "W 3.28 -1.89 -0.01", "W 1.66 0.96 -0.04", "Se 3.26 0.00 1.66", "Se 3.31 0.01 -1.69", "W -1.66 0.96 -0.04", "Se 0.00 0.00 -1.68", "Se -1.63 2.82 1.66", "Se -1.66 2.86 -1.70", "W 0.00 3.78 -0.01", "Se 1.63 2.82 1.66", "Se 1.66 2.86 -1.69", "W -1.65 -4.75 0.00", "W -3.28 -1.89 -0.01", "Se -1.63 -2.82 1.66", "Se -1.64 -2.87 -1.69", "W 1.65 -4.75 0.00", "W 0.00 -1.92 -0.04", "Se 1.63 -2.82 1.66", "Se 1.64 -2.87 -1.69", "Se -4.93 -2.85 1.66", "Se -4.95 -2.86 -1.66", "W -4.94 0.95 0.00", "Se -3.26 0.00 1.66", "Se -3.31 0.01 -1.70"], "landing_from_below": ["Pt 0.00 -2.01 -2.98", "W 3.31 -1.87 -0.07", "W 1.54 0.89 -0.13", "Se 3.17 -0.01 1.60", "Se 3.31 0.04 -1.72", "W -1.54 0.89 -0.13", "Se 0.00 0.20 -1.98", "Se -1.59 2.74 1.62", "Se -1.68 2.87 -1.69", "W 0.00 3.78 -0.02", "Se 1.59 2.74 1.62", "Se 1.68 2.87 -1.69", "W -1.64 -4.77 -0.03", "W -3.31 -1.87 -0.07", "Se -1.55 -2.72 1.50", "Se -1.84 -2.97 -1.82", "W 1.64 -4.77 -0.03", "W 0.00 -1.77 -0.26", "Se 1.55 -2.72 1.50", "Se 1.84 -2.97 -1.82", "Se -4.90 -2.83 1.66", "Se -5.01 -2.86 -1.67", "W -4.92 0.96 0.01", "Se -3.17 -0.01 1.60", "Se -3.31 0.04 -1.72"], "top_of_the_path": ["Pt -1.07 -1.30 0.32", "W 3.65 -2.15 0.00", "W 1.63 1.28 -0.17", "Se 3.08 -0.04 1.56", "Se 3.30 -0.09 -1.65", "W -1.66 1.12 -0.14", "Se 0.03 0.15 -1.78", "Se -1.60 2.87 1.62", "Se -1.69 2.95 -1.81", "W -0.02 3.86 -0.10", "Se 1.59 2.94 1.64", "Se 1.64 3.06 -1.88", "W -1.73 -4.82 0.08", "W -3.61 -2.02 0.04", "Se -1.90 -2.97 1.85", "Se -1.76 -2.88 -1.45", "W 1.72 -4.83 0.06", "W 1.27 -1.21 0.11", "Se 1.88 -2.97 1.78", "Se 1.80 -2.90 -1.63", "Se -5.15 -2.92 1.77", "Se -5.12 -2.94 -1.70", "W -4.98 0.94 -0.02", "Se -3.28 0.02 1.59", "Se -3.38 -0.04 -1.69"]}, "run_times": ["relaxation with r²SCAN+rVV10 in our DFT code (3 atoms): 8 s on 8 vCPUs (AMD EPYC).", "starting structures, relaxed by the learned potential PET-MAD-S 1.6 (80 atoms): 46 s on 4 vCPUs (AMD EPYC).", "r²SCAN+rVV10 relaxations in our DFT code, with searches for lower electronic states, 26 runs (80 to 81 atoms): 137 to 750 s each on 16 vCPUs (AMD EPYC, Intel Xeon).", "a search for resting places and paths, by the learned potential PET-MAD-S 1.6 (81 atoms): 1,836 s on 8 vCPUs (AMD EPYC).", "r²SCAN+rVV10 climbing elastic band in our DFT code, with a search for lower electronic states at its top, 4 runs (81 atoms): 849 to 1,894 s each on 16 vCPUs (AMD EPYC, Intel Xeon).", "single points in our DFT code, with searches for lower electronic states, by r²SCAN+rVV10, rev-vdW-DF2, RPBE (81 atoms): 1,096 s on 32 vCPUs (Intel Xeon).", "single points in our DFT code, with searches for lower electronic states, by r²SCAN+rVV10, rev-vdW-DF2, RPBE, 4 runs (1 to 81 atoms): 229 to 2,503 s each on 16 vCPUs (AMD EPYC).", "HSE06+rVV10 single point in our DFT code, started from r²SCAN+rVV10's, with searches for lower electronic states, 5 runs (1 to 81 atoms): 45 to 134 s each on one H200.", "single points in our DFT code, with searches for lower electronic states, by r²SCAN+rVV10 (80 atoms): 668 s on 16 vCPUs (AMD EPYC).", "r²SCAN+rVV10 relaxation of the solid metal in our DFT code (1 atoms): 10 s on 8 vCPUs (AMD EPYC)."]}